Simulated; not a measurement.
{"formula": "Ta3Au", "space_group": "P4/mmm", "property": "plasma frequency and Fermi velocity", "method": {"name": "r²SCAN", "program": "The DFT code and BoltzTraP2 26.3.1", "known_error": "In our tests on 28 metals, its plasma frequencies missed the measured ones by 13% in the median and were mostly too high, most of all in the magnets Fe and FeSn, at 1.7 and 2.6 times the measured."}, "notes": ["BoltzTraP2 interpolated the bands from 660 irreducible k-points. The sums over the Fermi surface are at 300 K, without spin–orbit coupling. The plasma frequency is Drude's, unscreened. All electrons are taken to have one mean free path λ, which isn't calculated. Correlations that make electrons heavier are left out."], "caution": "The crystal's structure or ground state is in some doubt; see the notes after the results.", "structure": {"cell": {"a": 3.373, "c": 6.239}, "sites": [["Ta", "1a", 0, 0, 0], ["Ta", "2h", 0.5, 0.5, 0.2422], ["Au", "1b", 0, 0, 0.5]], "relaxed_in": "r²SCAN", "starting_structure": "a calculated one from the Alexandria database"}, "values": {"plasma_frequency_eV": 4.84, "rms_fermi_velocity_1e5_m_per_s": 4.38, "resistivity_times_mean_free_path_1e-16_ohm_m2": 9.66, "lowest_plasma_frequency_eV": 4.81, "highest_plasma_frequency_eV": 4.91, "resistivity_times_mean_free_path_along_best_axis_1e-16_ohm_m2": 9.64, "resistivity_times_mean_free_path_along_worst_axis_1e-16_ohm_m2": 9.72}, "ground_state": {"method": "r²SCAN", "program": "dft", "energy_above_hull_meV_per_atom": 71, "magnetic_order": "none"}, "notes_on_the_results": {"notes": ["The plasma frequency is 4.81 eV in the ab plane and 4.91 along c, with a root mean square of 4.84. On their own k-mesh, these sums have 0.83 states per eV and atom at the Fermi level.", "The resistivity times λ is 9.64 × 10⁻¹⁶ Ω m² in the ab plane and 9.72 along c, with a harmonic mean of 9.66.", "The remaining notes are on the crystal's structure and ground state.", "Another structure of this formula, one built by analogy with a form of Nb₃Au, in space group Cmmm, lies 22 meV per atom below the crystal.", "Another structure of this formula, a measured one (COD 1510309) in space group Pm-3n, lies 17 meV per atom below the crystal."]}, "run_times": {"this_property": ["r²SCAN single point with band energies, 5 runs (4 atoms, 640 k-points): from 10 s (bands at 108 k-points) to 17 s (bands at 660 k-points) on 4 vCPUs (Intel Xeon), summing to 66 s.", "BoltzTraP2, band interpolation and Boltzmann transport, 3 runs (4 atoms, 6 bands): from 5 s (108 irreducible k-points) to 7 s (256 irreducible k-points) on 4 vCPUs (AMD EPYC), summing to 18 s.", "Together these used 5.6 vCPU-minutes."]}}